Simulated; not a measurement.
{"formula": "NiCu4Zn", "space_group": "C2/m", "property": "electric field gradients and quadrupole couplings", "method": {"name": "r²SCAN", "program": "our DFT code", "known_error": "In our tests on 74 crystals, 83 quadrupole couplings of various elements lay typically 10% from the measured ones, and within 25% four times in five, though small ones can be far off."}, "notes": ["The gradients are for atoms at rest. Vzz is the tensor's principal value of largest size. A coupling is the size of eQVzz/h, for the isotope's tabulated quadrupole moment Q (Stone, IAEA, INDC(NDS)-0833, 2021). A site's number counts its element's sites in the structure's order.", "The gradient at Ni is less sure than the known error says. In our repeats of gradients over 0.3 × 10²¹ V/m² that passed our other checks, our DFT code's and VASP's sizes differed by over a quarter at 17 of 48 sites of Ni and 12 of 44 of Ir, against 4% of all others."], "caution": "Some of these results are doubtful; see the notes after them.", "values": {"sites": {"Ni": {"Vzz_1e21_V_per_m2": 1.41, "asymmetry": 0.63, "isotope": "61Ni", "quadrupole_coupling_size_MHz": 5.52, "highest_NQR_line_MHz": 2.94}, "Cu1": {"Vzz_1e21_V_per_m2": 1.56, "asymmetry": 0.36, "Vzz_axis": "at 78° to its shortest bond (to Cu)", "isotope": "63Cu", "quadrupole_coupling_size_MHz": 8.28, "highest_NQR_line_MHz": 4.23}, "Cu2": {"Vzz_1e21_V_per_m2": -1.79, "asymmetry": 0.07, "Vzz_axis": "at 90° to its shortest bond (to Cu)", "isotope": "63Cu", "quadrupole_coupling_size_MHz": 9.51, "highest_NQR_line_MHz": 4.76}, "Zn": {"Vzz_1e21_V_per_m2": -1.99, "asymmetry": 0.01, "isotope": "67Zn", "quadrupole_coupling_size_MHz": 5.86, "highest_NQR_line_MHz": 1.76}}}, "structure": {"cell": {"a": 4.394, "b": 7.615, "c": 4.387, "beta": 109.75}, "sites": [["Ni", "2a", 0, 0, 0], ["Cu", "4g", 0, 0.3312, 0], ["Cu", "4h", 0, 0.1653, 0.5], ["Zn", "2d", 0, 0.5, 0.5]], "relaxed_in": "r²SCAN", "starting_structure": "a calculated one from the Alexandria database"}, "ground_state": {"method": "r²SCAN", "program": "our DFT code", "energy_above_hull_meV_per_atom": 43, "magnetic_order": "none"}, "notes_on_the_results": {"notes": ["By Löwdin's projections, Cu1's d orbitals hold 9.79 electrons, and dxy + dx²−y² − (dxz + dyz)/2 − dz² is 0.00, with z along the axis of Vzz; Cu2's d orbitals hold 9.80 electrons, and dxy + dx²−y² − (dxz + dyz)/2 − dz² is 0.00, with z along the axis of Vzz. These counts move charge from anions to cations, so they compare only between sites with like neighbours, and to about 0.03 electron. A positive imbalance makes Vzz more positive, but uneven p orbitals, which aren't counted, often outweigh it.", "At Ni and Zn, a coarser mesh of k-points may change the gradient by up to a quarter, or by 0.04 × 10²¹ V/m² where it is small."]}, "run_times": {"this_property": ["Our DFT code, r²SCAN single point with electric field gradients, 2 runs (6 atoms): 28 s (2,700 k-points) and 54 s (5,760 k-points) on 16 vCPUs (AMD EPYC).", "Our DFT code, r²SCAN single point (6 atoms, 11×11×11 k-mesh): 52 s on 4 vCPUs (AMD EPYC).", "Together these used 25 vCPU-minutes."]}}